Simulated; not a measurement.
{"formula": "MoRh6Pt", "space_group": "P4/mmm", "property": "optical response and colour of a metal", "method": {"name": "r²SCAN", "program": "dft", "known_error": "In our tests on 21 metals, its reflectance near 633 nm missed the measured one by 4 percentage points in the median, but by 19 to 28 in copper, TiN and AuAl₂, and in an earlier test by 38 in VN."}, "notes": ["The spectrum is that of independent particles, without local fields or spin–orbit coupling. The free electrons' damping isn't calculated, but taken as 0.1 eV. The transitions between bands are smeared by 0.1 eV, and their lifetimes, which would smooth peaks and dips, are left out.", "A reflectance is a flat surface's at normal incidence, and the colour is that of its mirror reflection in daylight. They and ε are means over polarisations. The film is free-standing and has that mean ε, and the sunlight is AM1.5G. The sphere is far smaller than the wavelength, and a value for a range is a mean over photon energy. The dip is the lowest clear local minimum from 390 to 750 nm, and its place is only rough.", "The lowest plasmon is taken as the first energy at which ε₁ rises through zero with an ε₂ under 2, or under 5 if that zero is sharp. The strongest peak of energy loss can lie far higher. Over 8 eV ε₁ often grazes zero, so the plasmon can be many eV wide, and another zero could have counted. Its energy hasn't been tested against measurement."], "structure": {"cell": {"a": 3.836, "c": 7.66}, "sites": [["Mo", "1a", 0, 0, 0], ["Rh", "1c", 0.5, 0.5, 0], ["Rh", "1d", 0.5, 0.5, 0.5], ["Rh", "4i", 0, 0.5, 0.2424], ["Pt", "1b", 0, 0, 0.5]], "relaxed_in": "r²SCAN", "starting_structure": "a calculated one from the Alexandria database"}, "values": {"unscreened_plasma_energy_of_free_electrons_eV": 6.19, "least_unscreened_plasma_energy_over_polarisations_eV": 5.57, "polarisation_of_plasmon_and_onset": "across c", "lowest_plasmon_eV": 9.25, "interband_onset_eV": null, "reflectance_percent": {"450 nm": 73, "550 nm": 75, "633 nm": 75, "650 nm": 75}, "permittivity_at_633_nm": {"ε1": -24, "ε2": 42}, "dip_in_reflectance": {"wavelength_nm": 410, "reflectance_percent": 72}, "interband_ε2": {"0.5 eV": 170, "0.75 eV": 102, "1 eV": 69, "1.25 eV": 64, "1.5 eV": 59, "2 eV": 40, "3 eV": 22, "5 eV": 5.3}, "plasmonic_quality_−ε1/ε2_at_633_nm": 0.58, "colour_CIELAB": {"L*": 89, "a*": 0, "b*": 1, "C*": 1}, "sunlight_absorbed_by_an_opaque_piece_percent": 23, "daylight_through_a_10_nm_film_percent": 9, "width_of_hyperbolic_range_eV": 0.0, "absorption_of_a_small_sphere_in_water_um2_per_um3": {"400 to 700 nm": 6.9, "700 to 1350 nm": 2.0}, "mean_interband_ε2_from_800_to_2500_nm": 85}, "ground_state": {"method": "r²SCAN", "program": "dft", "energy_above_hull_meV_per_atom": 36, "magnetic_order": "none"}, "notes_on_the_results": {"notes": ["The free electrons' plasma energy is 6.19 eV (6.5 across c and 5.6 along c). The plasmon is given for light polarised across c, where the crystal conducts best. With the transitions between bands, the lowest plasmon lies at 9.25 eV, where that polarisation's ε₁ rises through zero and ε₂, with the free electrons' part, is 1.6.", "For light polarised across c, the ε₂ of the transitions between bands is already over 1 at 0.3 eV, the lowest energy that is looked at, so no onset is given. A clear window, in which it stays under 1 just above the plasmon, is looked for only where the plasmon lies under 5 eV.", "The absorption of a small sphere of it in water has no strong, clear peak between 0.5 and 5 eV, but rises to 62 μm² per μm³ by 5 eV. The sphere's plasmon needs ε₁ near −3.5 and a small ε₂."]}, "run_times": {"this_property": ["r²SCAN single point with independent-particle optics (8 atoms, 512 k-points, 146 bands, k·p interpolation between the k-points): 2.1 min on 4 vCPUs (AMD EPYC)."]}}